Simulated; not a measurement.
{"formula": "RbNaHfCl6", "space_group": "P-31c", "property": "orbital make-up of the electronic states", "method": {"name": "r²SCAN+rVV10, with Löwdin's projections of the states", "program": "our DFT code", "known_error": "In our tests on 61 crystals, our DFT code and VASP agreed within 0.05 eV on a centre and 1 point on a share nine times in ten, but another choice of orbitals often changes a share by 10 to 60% of itself, and typically moves a centre by 0.1 eV, or by 0.3 for an early metal's d and 0.7 for a metal's p."}, "notes": ["Our DFT code projects the states on free atoms' orbitals, made orthogonal by Löwdin's method, and our own script averages over energy, so counts and shares are approximate.", "A shell's centre is the mean energy of the middle 80% of its filled states, over all its element's atoms, and its marks are the means around their 10% and 90% points. Its count includes its share of the bonds, so a formally empty shell has one too.", "Energies are from the valence-band top, and states are counted down to −17 eV. A shell may have gaps between its marks, so its centre is a mean and needn't be a level. Weight in a distant band can pull a mark far out, and the centre too.", "The shares of the highest filled and the lowest empty state are means over any states that are degenerate with them. Those within 0.3 eV can differ, since a flatter band nearby can outweigh that state.", "The rest of the states lies in shells that aren't named, such as most elements' outer s, or in no orbital, as between the atoms. Most metals' empty p shells aren't projected on, so their neighbours' counts and shares take in part of that weight.", "These states are calculated without spin–orbit coupling, which would split Hf 5d and Rb 4p.", "The remaining notes are on the crystal's structure and ground state.", "The gap of a halide in r²SCAN+rVV10 is typically 25 to 35% too narrow, by our tests."], "values": {"filled_shells": {"Rb 4p": {"electrons_per_atom": 6.0, "centre_eV": -8.09, "lower_mark_eV": -8.1, "upper_mark_eV": -8.1}, "Hf 5d": {"electrons_per_atom": 2.4, "centre_eV": null, "lower_mark_eV": null, "upper_mark_eV": -1.6}, "Cl 3p": {"electrons_per_atom": 5.5, "centre_eV": -1.07, "lower_mark_eV": -2.3, "upper_mark_eV": -0.1}}, "shares_within_0.3_eV_of_the_valence_band_top_percent": {"Cl 3p": 99, "the rest": 1}, "shares_within_0.3_eV_of_the_conduction_band_bottom_percent": {"Hf 5d": 75, "Cl 3p": 17, "the rest": 8}, "shares_of_the_highest_filled_state_percent": {"Cl 3p": 99, "the rest": 1}, "shares_of_the_lowest_empty_state_percent": {"Hf 5d": 73, "Cl 3p": 14, "the rest": 13}}, "structure": {"cell": {"a": 6.89, "c": 13.55}, "sites": [["Rb", "2b", 0, 0, 0], ["Na", "2c", "1/3", "2/3", 0.25], ["Hf", "2d", "2/3", "1/3", 0.25], ["Cl", "12i", 0.033, 0.3882, 0.6444]], "relaxed_in": "r²SCAN+rVV10", "starting_structure": "a calculated one from the Alexandria database"}, "ground_state": {"method": "r²SCAN+rVV10", "program": "our DFT code", "energy_above_hull_meV_per_atom": 38, "magnetic_order": "none"}, "notes_on_the_results": {"notes": ["Part of Hf 5d lies far down, among the s bands, which pull its lower mark down to −13.3 eV, and can pull its centre too, which comes out at −3.21 eV, so neither is given as a value.", "The highest energy at which Rb 4p holds most of the states is −8.05 eV, and the next band begins 5.00 eV above that."]}, "run_times": {"this_property": ["Our DFT code, r²SCAN+rVV10 single point with density of states (18 atoms, 75 k-points, 400-point k-mesh for the density of states): 46 s on 16 vCPUs (Intel Xeon)."]}}